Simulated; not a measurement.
{"formula": "Sc4CSb2N", "space_group": "P-3m1", "property": "Bader charges", "method": {"name": "r²SCAN, with Bader's analysis of the density", "program": "our DFT code", "known_error": "In our tests on over 100 crystals, our DFT code's and VASP's mean charges of an element differed by 0.01 e in the median, and by about 0.3 e at most, in perchlorates, where our DFT code's match a calculation with all the electrons."}, "notes": ["A Bader charge is not an oxidation state: in a salt it's usually smaller, and in an alloy it also counts how the atoms share the space.", "Our own script averages the atoms' charges, and gives any maximum of the density on a bond between two like atoms of a non-metal or metalloid to those atoms.", "Electrons between the atoms, as in an electride, count as an atom's unless the density has a maximum there.", "The values leave out spin–orbit coupling."], "structure": {"cell": {"a": 3.389, "c": 14.024}, "sites": [["Sc", "2d", "1/3", "2/3", 0.0854], ["Sc", "2d", "1/3", "2/3", 0.417], ["C", "1a", 0, 0, 0], ["Sb", "2d", "1/3", "2/3", 0.7463], ["N", "1b", 0, 0, 0.5]], "relaxed_in": "r²SCAN", "starting_structure": "a calculated one from the Open Quantum Materials Database"}, "values": {"mean_charges_e": {"Sc": 1.62, "C": -2.25, "Sb": -1.09, "N": -2.05}, "mean_basin_volumes_Å3": {"Sc": 10.7, "C": 18.1, "Sb": 31.3, "N": 16.0}}, "ground_state": {"method": "r²SCAN", "program": "our DFT code", "energy_above_hull_meV_per_atom": 125, "magnetic_order": "none"}, "run_times": {"this_property": ["Our DFT code, r²SCAN single point with Bader charges (8 atoms, 900 k-points): 21 s on 4 vCPUs (AMD EPYC)."]}}